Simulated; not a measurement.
{"material": "amorphous Si₉₅B₅ oxynitride with 17% N", "family": "silicate glasses and oxynitrides", "design": {"base": "Si", "second": "B", "second_percent": 5, "third": null, "third_percent": 0, "fourth": null, "fourth_percent": 0, "nitrogen": 17}, "nominal_atomic_percent": {"B": 1.77, "N": 10.97, "O": 53.57, "Si": 33.68}, "method": "The learned potential PET-MAD-S 1.6 cooled 6 melts of about 100 atoms (starting temperature 4300 to 4500 K) at 120 K/ps, with its pressure corrected to DFT's, to 45% of their starting temperature, and then to 300 K in a few ps. r²SCAN+rVV10 then relaxed each glass's atoms and volume at 0 K. Springs kept the hot anions from pairing. So fast a quench leaves more disorder than a real glass has, and the composition may really crystallise or unmix. VASP then calculated the cells in r²SCAN+rVV10 at one k-point, without spin. A cell counts as relaxed if no force is over 0.15 eV/Å. A learned potential proposes how the ions follow a strain or a field, and directions in which it slides are pinned. That can leave one cell's modulus a fifth too high. The moduli are Voigt's averages, an upper bound. Neighbours are counted within 1.32 times the cation's usual distance to its three nearest anions, and their means are over the cations. The mean bond length averages each kind of bond's median. The formation energy is from the elements' crystals and molecules, whose runs had their own cutoff and k-meshes, with no correction. The electrons' responses are plain r²SCAN's. The spectrum is of independent electrons on a finer mesh, with the empty bands raised by HSE06's shift. Tauc's line is fitted where α is 30,000 to 200,000 per cm, and no gap is given where it ends well below the cells' lowest transitions. The index is at 633 nm, from ε∞ in a finite field, with that spectrum's dispersion.", "check_against_measurements": {"summary": "Against measurements on dense films and bulk glasses of oxides and oxynitrides, this method's mean error, and its root-mean-square error in a change, were: density 1% low and 5% (45 cases); Young's modulus 18% low and 21% (29 cases); index 1% high and 3% (34 cases); dielectric constant κ 3% low and 37% (76 cases); Tauc gap 13% low and 23% (31 cases, and 1 with no value). Over amorphous materials of all sorts, they were 1% high and 2% for 50 bond lengths, and 1% high and 13% for 53 coordination numbers. No formation energy or thermal conductivity was compared.", "properties": {"density": {"bar": "met", "least_change_taken_as_resolved": "12%"}, "Young's modulus": {"bar": "missed, with an error in a change of 21% (23% among films), against a bar of 11% and 64% for predicting no change", "least_change_taken_as_resolved": "26%"}, "refractive index": {"bar": "missed, with an error in a change of 4.1% among films, against a bar of 3.5% and 19% for predicting no change", "least_change_taken_as_resolved": "7%"}, "dielectric constant κ": {"bar": "missed, with an error in a change of 37% (45% among films), against a bar of 15% and 90% for predicting no change", "least_change_taken_as_resolved": "57%"}, "Tauc gap": {"bar": "missed, with an error in a change of 23%, against a bar of 9% and 39% for predicting no change", "least_change_taken_as_resolved": "26%"}, "mean bond length": {"bar": "missed, with an error in a change of 2.7% among films, against a bar of 2% and 22% for predicting no change", "least_change_taken_as_resolved": "4%"}, "mean coordination number": {"bar": "missed, with an error in a change of 13% (15% among films), against a bar of 10% and 69% for predicting no change", "least_change_taken_as_resolved": "17%"}}}, "density_g_per_cm3": {"mean": 2.367, "standard_error": 0.049, "cells": 6}, "youngs_modulus_gpa": {"mean": 92.361, "standard_error": 5.166, "cells": 6}, "refractive_index": {"mean": 1.547, "standard_error": 0.015, "cells": 4}, "static_dielectric_constant": {"mean": 4.343, "standard_error": 0.156, "cells": 4}, "tauc_gap_ev": {"mean": 5.702, "standard_error": 0.209, "cells": 4}, "mean_coordination": {"mean": 3.948, "standard_error": 0.009, "cells": 6}, "mean_bond_length_angstrom": {"mean": 1.64, "standard_error": 0.002, "cells": 6}, "formation_energy_ev_per_atom": {"mean": -2.533, "standard_error": 0.013, "cells": 6}, "reuss_lower_bound_on_youngs_modulus_gpa": 86.625, "neighbours": {"B": {"N": {"number": 0.8, "median_distance_angstrom": 1.477}, "O": {"number": 2.2, "median_distance_angstrom": 1.376}}, "N": {"B": {"number": 0.121, "median_distance_angstrom": 1.477}, "Si": {"number": 2.773, "median_distance_angstrom": 1.731}}, "O": {"B": {"number": 0.069, "median_distance_angstrom": 1.376}, "Si": {"number": 1.95, "median_distance_angstrom": 1.625}}, "Si": {"N": {"number": 0.906, "median_distance_angstrom": 1.731}, "O": {"number": 3.089, "median_distance_angstrom": 1.625}}}, "spectrum": {"note": "Near and below the gap it includes the defect states that so fast a quench leaves.", "photon_energy_ev": [4.7, 5.2, 5.7, 6.2, 6.7, 7.2, 7.7, 8.2, 8.7], "epsilon_2": [0.0, 0.019, 0.026, 0.07, 0.132, 0.232, 0.289, 0.482, 0.739]}, "notes_on_the_results": {"remarks": ["HSE06's highest filled and lowest empty levels at Γ, which may be a defect's, lie 3.90, 4.85, 3.97, 5.84 eV apart in the cells. It puts the six levels on each side of the gap 0.99 eV further apart, on average, than r²SCAN does.", "Tauc's line is fitted to the cells' mean r²SCAN spectrum of independent electrons, raised by that much, where α is 30,000 to 200,000 cm⁻¹. α first reaches 10,000 cm⁻¹ at 6.15 eV and 100,000 cm⁻¹ at 8.15 eV.", "The cells' own indices are 1.523, 1.584, 1.557, 1.524, and those cells' mean density is 2.319 g/cm³."]}, "run_times": ["melt and quench on the learned potential PET-MAD-S 1.6 (with VASP's single points, to correct its pressure), 6 runs (96 to 104 atoms): 3,048 to 7,976 s each on 4 vCPUs (AMD EPYC).", "r²SCAN+rVV10 relaxation in VASP, 6 runs (96 to 104 atoms): 260 to 752 s each on 16 vCPUs (AMD EPYC).", "r²SCAN response to a field in VASP, 4 runs (96 to 101 atoms): 819 to 2,122 s each on 16 vCPUs (AMD EPYC, Intel Xeon).", "r²SCAN response to a field in VASP (again, by damped steps, as the Born charges had missed their sum rule), 2 runs (99 to 101 atoms): 866 to 2,193 s each on 16 vCPUs (AMD EPYC, Intel Xeon).", "r²SCAN+rVV10 force constants in VASP, 4 runs (96 to 101 atoms): 251 to 729 s each on 16 vCPUs (AMD EPYC).", "r²SCAN+rVV10 elastic constants in VASP, 6 runs (96 to 104 atoms): 626 to 1,250 s each on 16 vCPUs (AMD EPYC, Intel Xeon).", "HSE06 levels in VASP, 4 runs (96 to 101 atoms): 119 to 196 s each on 16 vCPUs (AMD EPYC, Intel Xeon).", "r²SCAN optical spectrum in VASP, 4 runs (96 to 101 atoms): 358 to 611 s each on 16 vCPUs (AMD EPYC, Intel Xeon)."]}